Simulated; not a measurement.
{"formula": "Sc3Ir2Zn", "space_group": "P4/mmm", "property": "relaxed structure and formation energy", "method": {"name": "r²SCAN", "program": "our DFT code", "known_error": "On alloys and other crystals with few anions or none in our tests, it missed measured formation enthalpies by 0.05 eV per atom and volumes by 1.5% on average. Its competing phases and elements may have used any of our builds. Put on one zero, their energies agreed within 0.13 meV per atom in nine of ten, but about one magnetic run in fifty ended in another state."}, "notes": ["A learned potential took the relaxation's first steps, and DFT finished it. No distortion of lower symmetry was looked for, except any that an order of spins or orbitals brings, so the crystal may be unstable against one.", "The values with spin–orbit coupling rest on a further run, with no atom moved. All the others leave it out. In our tests on six compounds, our DFT code and VASP differed by 0.01 eV per atom on average in the coupling's effect on the formation energy.", "The hull is built from a list of measured and predicted phases of these elements, in the same method. Most of those were relaxed by a learned potential and then loosely by DFT, which in a few left the potential's cell as it was.", "In our tests the cohesive energies of 22 transition metals missed by 0.4 eV per atom on average, and a compound carries its elements' errors in proportion.", "The states at the Fermi level are averaged over about 0.1 eV.", "A label such as Sc1 counts that element's sites, in the structure's order.", "The formation energy is relative to hcp Sc (ferromagnetic in r²SCAN, unlike the real metal; the moments lower that metal by about 40 meV per Sc atom), fcc Ir and hcp Zn."], "values": {"formation_energy_eV_per_atom": -0.905, "energy_above_hull_meV_per_atom": 3, "cohesive_energy_eV_per_atom": 5.54, "band_gap_eV": 0.0, "states_at_fermi_level_per_eV_per_atom": 0.28, "unenhanced_sommerfeld_coefficient_mJ_per_K2_per_mol_of_atoms": 0.67, "density_g_per_cm3": 9.42, "volume_Å3_per_atom": 17.18, "magnetic_order": "none", "formation_energy_with_spin_orbit_eV_per_atom": -0.892, "band_gap_with_spin_orbit_eV": 0.0, "states_at_fermi_level_with_spin_orbit_per_eV_per_atom": 0.29, "dimensions_of_bonding": 3, "is_polar": false, "nearest_neighbours_Å": {"Sc–Ir": 2.77, "Sc–Zn": 2.88}, "neighbours": {"Sc1": "8 Ir at 2.80 Å and 6 Sc (4 at 3.20 and 2 at 3.26 Å)", "Sc2": "4 Ir at 2.77 Å, 4 Zn at 2.88 Å and 6 Sc (4 at 3.20, 1 at 3.26 and 1 at 3.57 Å)", "Ir": "8 Sc (4 at 2.77 and 4 at 2.80 Å) and 4 Ir at 3.20 Å", "Zn": "8 Sc at 2.88 Å and 4 Zn at 3.20 Å"}, "shortest_distances_of_other_pairs_Å": {"Ir–Zn": 3.38}, "lowest_mixture_of_other_formulas": [{"formula": "Sc4Ir3Zn", "space_group": "R-3m", "share_of_atoms": 0.857, "formation_energy_eV_per_atom": -0.968, "structure_is_by_analogy": true}, {"formula": "Sc6IrZn5", "space_group": "Cmmm", "share_of_atoms": 0.143, "formation_energy_eV_per_atom": -0.55, "structure_is_from": "Alexandria"}], "energy_above_that_mixture_meV_per_atom": 3}, "structure": {"cell": {"a": 3.197, "c": 10.087}, "sites": [["Sc", "1a", 0, 0, 0], ["Sc", "2g", 0, 0, 0.323], ["Ir", "2h", 0.5, 0.5, 0.1646], ["Zn", "1d", 0.5, 0.5, 0.5]], "relaxed_in": "r²SCAN", "before_relaxation": {"source": "a calculated one from the Alexandria database", "space_group": "P4/mmm", "cell": {"a": 3.205, "c": 10.24}, "sites": [["Sc", "1a", 0, 0, 0], ["Sc", "2g", 0, 0, 0.321], ["Ir", "2h", 0.5, 0.5, 0.1645], ["Zn", "1d", 0.5, 0.5, 0.5]]}}, "notes_on_the_results": {"notes": ["Another structure of this formula, one built by analogy with a form of Sc₃Ir₂Cu, in space group Cmmm, lies 8 meV per atom above the crystal.", "No lower state came from starting with parallel spins."]}, "run_times": {"relaxation_and_ground_state": ["The learned potential PET-MAD, first guess at the structure, which DFT may not use (6 atoms): 12 s on 4 vCPUs (AMD EPYC).", "Our DFT code, r²SCAN single point, 5 runs (6 atoms): from 8 s (100 k-points, spin-polarised) to 14 s (864 k-points) on 4 vCPUs (AMD EPYC), summing to 53 s.", "Our DFT code, r²SCAN relaxation (6 atoms, 384 k-points, 5 steps): 14 s on 4 vCPUs (AMD EPYC).", "Our DFT code, r²SCAN single point with band energies (6 atoms, 432 k-points, bands at 207 k-points): 15 s on 4 vCPUs (AMD EPYC).", "Our DFT code, r²SCAN single point with density of states (6 atoms, 243 k-points, 1,944-point k-mesh for the density of states): 11 s on 4 vCPUs (AMD EPYC).", "Our DFT code, r²SCAN+SOC single point with density of states (6 atoms, 243 k-points, 1,944-point k-mesh for the density of states): 14 s on 16 vCPUs (AMD EPYC).", "Together these used 11 vCPU-minutes."]}}